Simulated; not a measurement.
{"formula": "Ca2AgAu3", "space_group": "Cm", "property": "relaxed structure and formation energy", "method": {"name": "r²SCAN", "program": "dft", "known_error": "On alloys and other crystals with few anions or none in our tests, it missed measured formation enthalpies by 0.05 eV per atom and volumes by 1.5% on average. Its competing phases and elements may have used any of our builds. Put on one zero, their energies agreed within 0.13 meV per atom in nine of ten, but about one magnetic run in fifty ended in another state."}, "notes": ["A learned potential took the relaxation's first steps, and DFT finished it. No distortion of lower symmetry was looked for, except any that an order of spins or orbitals brings, so the crystal may be unstable against one.", "The values with spin–orbit coupling rest on a further run, with no atom moved. All the others leave it out.", "The hull is built from a list of measured and predicted phases of these elements, in the same method. Most of those were relaxed by a learned potential and then loosely by DFT, which in a few left the potential's cell as it was.", "In our tests the cohesive energies of 22 transition metals missed by 0.4 eV per atom on average, and a compound carries its elements' errors in proportion.", "The states at the Fermi level are averaged over about 0.1 eV.", "A label such as Ca1 counts that element's sites, in the structure's order.", "The formation energy is relative to fcc Ca, fcc Ag and fcc Au.", "Our list of phases has no other structure of this formula, so none was compared."], "structure": {"cell": {"a": 10.758, "b": 4.6, "c": 7.102, "beta": 129.96}, "sites": [["Ca", "2a", 0, 0, 0], ["Ca", "2a", 0.0885, 0, 0.5899], ["Ag", "2a", 0.3806, 0, 0.189], ["Au", "2a", 0.3831, 0, 0.5994], ["Au", "2a", 0.6996, 0, 0.406], ["Au", "2a", 0.7069, 0, 0.994]], "relaxed_in": "r²SCAN", "before_relaxation": {"source": "a calculated one from the Open Quantum Materials Database", "space_group": "Cm", "cell": {"a": 10.854, "b": 4.672, "c": 7.125, "beta": 130.32}, "sites": [["Ca", "2a", 0, 0, 0], ["Ca", "2a", 0.0813, 0, 0.5824], ["Ag", "2a", 0.3764, 0, 0.1816], ["Au", "2a", 0.3782, 0, 0.597], ["Au", "2a", 0.6976, 0, 0.4076], ["Au", "2a", 0.705, 0, 0.9903]]}}, "values": {"formation_energy_eV_per_atom": -0.664, "energy_above_hull_meV_per_atom": 15, "cohesive_energy_eV_per_atom": 3.55, "band_gap_eV": 0.0, "states_at_fermi_level_per_eV_per_atom": 0.3, "unenhanced_sommerfeld_coefficient_mJ_per_K2_per_mol_of_atoms": 0.7, "density_g_per_cm3": 9.6, "volume_Å3_per_atom": 22.45, "magnetic_order": "none", "formation_energy_with_spin_orbit_eV_per_atom": -0.663, "band_gap_with_spin_orbit_eV": 0.0, "states_at_fermi_level_with_spin_orbit_per_eV_per_atom": 0.31, "dimensions_of_bonding": 3, "is_polar": true, "nearest_neighbours_Å": {"Ag–Au": 2.71, "Au–Au": 2.73, "Ca–Au": 3.13}, "neighbours": {"Ca1": "9 Au at 3.13 to 3.55 Å, 3 Ag (2 at 3.31 and 1 at 3.39 Å) and 2 Ca at 3.60 and 3.65 Å", "Ca2": "9 Au at 3.13 to 3.53 Å, 3 Ag (2 at 3.20 and 1 at 3.29 Å) and 2 Ca at 3.60 and 3.65 Å", "Ag": "4 Au (1 at 2.71, 2 at 2.72 and 1 at 2.90 Å) and 6 Ca at 3.20 to 3.39 Å", "Au1": "3 Au (1 at 2.73 and 2 at 2.75 Å), 1 Ag at 2.90 Å and 6 Ca (1 at 3.13, 4 at 3.22 and 1 at 3.55 Å)", "Au2": "1 Ag at 2.71 Å, 3 Au (2 at 2.75 and 1 at 2.98 Å) and 6 Ca at 3.20 to 3.49 Å", "Au3": "2 Ag at 2.72 Å, 2 Au at 2.73 and 2.98 Å and 6 Ca at 3.13 to 3.53 Å"}, "lowest_mixture_of_other_formulas": [{"formula": "Ca3Au5", "space_group": "P-62m", "share_of_atoms": 0.667, "formation_energy_eV_per_atom": -0.8, "structure_is_from": "Alexandria"}, {"formula": "CaAgAu", "space_group": "Pnma", "share_of_atoms": 0.25, "formation_energy_eV_per_atom": -0.579, "structure_is_by_analogy": true}, {"formula": "Ag", "share_of_atoms": 0.083}], "energy_above_that_mixture_meV_per_atom": 15}, "notes_on_the_results": {"notes": ["The relaxed crystal is itself among the listed phases, one from OQMD.", "No lower state came from starting with parallel spins."]}, "run_times": {"relaxation_and_ground_state": ["The learned potential PET-MAD, first guess at the structure, which DFT may not use (6 atoms): 10 s on 4 vCPUs (AMD EPYC).", "r²SCAN single point, 5 runs (6 atoms): from 10 s (75 k-points, spin-polarised) to 33 s (648 k-points) on 4 vCPUs (AMD EPYC), summing to 99 s.", "r²SCAN relaxation, 2 runs (6 atoms): 12 s (288 k-points, 4 steps) and 21 s (648 k-points, 5 steps) on 16 vCPUs (AMD EPYC).", "r²SCAN single point with band energies (6 atoms, 360 k-points, bands at 429 k-points): 21 s on 16 vCPUs (AMD EPYC).", "r²SCAN single point with density of states (6 atoms, 144 k-points, 1,152-point k-mesh for the density of states): 15 s on 16 vCPUs (AMD EPYC).", "r²SCAN+SOC single point with density of states (6 atoms, 144 k-points, 1,152-point k-mesh for the density of states): 49 s on 16 vCPUs (AMD EPYC).", "Together these used 39 vCPU-minutes."]}}